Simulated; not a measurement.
{"material": "MoN on Ga₂AsSb(110)", "family": "semiconductors under one contact", "design": {"semiconductor": "Ga2AsSb", "face": "(110)", "contact": "MoN"}, "name": "MoN on Ga₂AsSb(110)", "semiconductor": "Ga2AsSb", "semiconductor_face": "(110)", "contact": "MoN", "contact_structure": "rock salt", "contact_space_group": "Fm-3m", "spin": "none, so any magnetic order is left out", "terminating_element": null, "segregated_element": null, "method": "Periodic cells of alternating semiconductor and contact, each with two interfaces and its own orientation of the contact, which takes the strain. The learned potential PET-MAD chose each cell's endings and arrangement. Our DFT code then relaxed all but the semiconductor's middle in r²SCAN (with that build's own PAW datasets, at 510 eV). That build's own runs of the bulk crystals set its energies and levels against tables of the crystals' lattices, energies of formation and HSE06 band edges. Those tables and the comparison with measurements were made beforehand, with older builds of our DFT code. A barrier joins r²SCAN's Fermi level to the bulk's HSE06 band edges through the electrostatic potential in that middle, with spin–orbit coupling in the valence edge. It and the interface energy are means of the cell's two interfaces. The interface energy is against the bulk semiconductor and a bulk supercell of the strained contact that is free to distort, at the chemical potentials given, which are in the middle of any range that is left free, and against the pure element for any added atoms. That supercell has the area in which the cell was searched, and is at least 8 Å thick. The interface energy with no reservoir has each cell at the potentials that favour it least, of those that the two crystals allow with the difference between the two mixed elements held as given. A relaxation has settled once its forces are under 0.12 eV/Å and the next step promises under 0.03 eV, or once they are under 0.35 eV/Å and two steps have gained under 0.03 eV.", "check_against_measurements": {"summary": "The calculated electron barriers were compared with 84 published values, for cleanly laid metals and a few silicides on 16 semiconductors, and their difference between two semiconductors under one contact was 0.42 eV off (root mean square), or 0.38 eV without two partly finished cases. Diamond, SiC, GaN and ZnO were then set aside, as their barriers had been 0.6 to 1.2 eV off in separate checks of changing the contact, and on the other eleven it was 0.30 eV off, against 0.58 eV for predicting none, with barriers that were 0.16 eV too low on average, and nearly 0.4 eV on ZnS, ZnTe and CdTe. The difference between two contacts on one III–V crystal was worse than predicting none, and so was that between two nitrides or other such compounds on Si or Ge. On Ge, counting a later comparison, six of the seven contacts that were calculated under 0.35 eV measure 0.49 to 0.60. The ordered alloys, InAs, GaSb, AlSb, AlP, BP, BAs, BeTe, CdSe, the polar faces of CdS, compound contacts on any of these but Si and Ge, hole barriers, interface energies and the effect of changing the face are unchecked.", "properties": {"electron barrier": {"bar": "missed, with an error in a change of 0.42 eV, against a bar of 0.40 and 1.50 for predicting no change, once two partly finished cases are counted", "least_change_taken_as_resolved": "0.45 eV"}}, "failed": {"a barrier's change between two contacts on one III–V crystal": "an error in a change of 0.22 eV, against a bar of 0.40 and 0.17 for predicting no change", "a barrier's change between two nitrides or other such compounds on Si or Ge": "an error in a change of 0.36 eV, against a bar of 0.40 and 0.26 for predicting no change"}}, "notes": ["arsenic's chemical potential is against its layers as r²SCAN relaxed them, which lie much further apart than in grey arsenic", "every interface is clean and at 0 K; the search lets the outer 3 to 4 Å of each crystal mix, which for a reactive metal can take up most or all of the contact, as that may be only 11 Å thick", "the search is short and can miss the lowest arrangement, and the barriers have no image lowering or band bending", "the k-mesh is shifted to leave out the zone's centre, so states at a band's very edge aren't sampled; a negative barrier means that the Fermi level lies in the band, and its size is rough", "VASP supplied the band edges' small steps from the k-mesh to the true extrema, and the spin–orbit shift", "the two mixed elements' chemical potentials differ as the energies of formation of GaAs and GaSb do, or as nearly as the contact allows", "Ga₂AsSb is an ordered crystal, which stands for the alloy with equal parts", "a parent compound's calculated gap is 0.2 to 0.4 eV too narrow, so this crystal's is probably narrower than the real alloy's"], "caution": "Some of these results are doubtful; see the notes after them.", "electron_barrier_eV": -0.11, "hole_barrier_eV": 0.52, "hse06_band_gap_eV": 0.41, "interface_energy_J_per_m2": -0.07, "interface_energy_with_no_reservoir_J_per_m2": -0.07, "values_are": "means over the cells", "cells_without_a_result": 0, "barrier_standard_error_eV": 0.1, "barrier_standard_error_is": "from the 0.14 eV by which such a contact's cells usually scatter", "chemical_potentials_against_the_elements_eV": {"Ga": -0.2, "As": -0.63, "Sb": -0.2, "Mo": -0.08, "N": -0.08}, "cells": [{"contact_face": "(110)", "contact_strains_percent": [-3.4, -3.4], "area_angstrom2": 49.3, "formula": "As14Ga26Mo32N32Sb12", "electron_barrier_eV": -0.18, "hole_barrier_eV": 0.59, "interface_energy_J_per_m2": 0.14, "k_mesh": [4, 4, 1], "largest_force_eV_per_angstrom": 0.112, "relaxation_settled": true, "thickest_mixed_layer_angstrom": 0.0, "contact_atoms": 64, "contact_atoms_over_3.6_angstrom_from_the_semiconductors": 48, "structure_from_the_learned_potential": {"lattice_angstrom": [[4.176, 5.905, 0.0], [-4.176, 5.905, 0.0], [-3.266, -1.501, 41.074]], "species": ["Mo", "Mo", "Mo", "Mo", "N", "N", "N", "N", "N", "N", "N", "N", "Mo", "Mo", "Mo", "Mo", "Mo", "Mo", "Mo", "Mo", "N", "N", "N", "N", "As", "As", "Ga", "Ga", "Sb", "Sb", "Ga", "Ga", "As", "As", "Ga", "Ga", "Ga", "Ga", "Sb", "Sb", "As", "Ga", "As", "Ga", "Ga", "Sb", "Ga", "Sb", "As", "Ga", "As", "Ga", "Ga", "Sb", "Ga", "Sb", "As", "Ga", "As", "Ga", "Ga", "Sb", "Ga", "Sb", "As", "As", "Ga", "Ga", "Ga", "Ga", "Sb", "Sb", "Ga", "Ga", "As", "As", "N", "N", "N", "N", "Mo", "Mo", "Mo", "Mo", "Mo", "Mo", "Mo", "Mo", "N", "N", "N", "N", "N", "N", "N", "N", "Mo", "Mo", "Mo", "Mo", "Mo", "Mo", "Mo", "Mo", "N", "N", "N", "N", "Mo", "Mo", "Mo", "Mo", "N", "N", "N", "N"], "cartesian_positions_angstrom": [[0.659, 4.336, -19.427], [0.659, 10.241, -19.427], [0.657, 7.293, -19.423], [0.657, 1.387, -19.423], [1.953, 8.768, -18.657], [1.953, 2.863, -18.657], [1.921, 5.808, -18.617], [-2.254, 5.808, -18.617], [-0.075, 7.324, -17.372], [-0.075, 1.419, -17.372], [-0.07, 10.232, -17.354], [-0.07, 4.327, -17.354], [-2.158, 4.258, -17.019], [2.018, 4.258, -17.019], [-2.165, 7.341, -17.014], [2.011, 7.341, -17.014], [0.0, 11.678, -15.843], [0.0, 5.773, -15.843], [0.012, 2.868, -15.851], [0.012, 8.773, -15.851], [-2.097, 5.813, -15.625], [2.078, 5.813, -15.625], [-2.093, 8.716, -15.419], [2.082, 8.716, -15.419], [0.021, 10.485, -13.509], [0.021, 4.58, -13.509], [2.113, 9.135, -13.49], [-2.062, 9.135, -13.489], [2.096, 7.386, -11.541], [-2.08, 7.385, -11.541], [0.007, 5.84, -11.379], [0.007, 11.745, -11.379], [0.007, 4.421, -9.36], [0.009, 10.326, -9.36], [-2.079, 8.954, -9.43], [2.096, 8.952, -9.428], [0.003, 5.814, -7.286], [0.003, 11.719, -7.286], [-2.085, 7.39, -7.324], [2.091, 7.389, -7.322], [0.0, 10.334, -5.22], [2.088, 3.055, -5.22], [0.0, 4.429, -5.22], [-2.088, 3.055, -5.22], [0.0, 11.708, -3.132], [-2.088, 7.381, -3.132], [0.0, 5.803, -3.132], [2.088, 7.381, -3.132], [0.0, 10.334, -1.044], [2.088, 3.055, -1.044], [0.0, 4.429, -1.044], [-2.088, 3.055, -1.044], [0.0, 11.708, 1.044], [-2.088, 7.381, 1.044], [0.0, 5.803, 1.044], [2.088, 7.381, 1.044], [0.0, 10.334, 3.132], [2.088, 3.055, 3.132], [0.0, 4.429, 3.132], [-2.088, 3.055, 3.132], [0.0, 11.708, 5.22], [-2.088, 7.381, 5.22], [0.0, 5.803, 5.22], [2.088, 7.381, 5.22], [-0.005, 4.404, 7.281], [-0.005, 10.309, 7.281], [2.084, 8.935, 7.332], [-2.092, 8.935, 7.332], [-0.009, 5.824, 9.297], [-0.009, 11.73, 9.297], [2.079, 7.371, 9.45], [-2.096, 7.371, 9.45], [-2.097, 3.214, 11.4], [2.079, 3.214, 11.4], [-0.003, 4.56, 11.426], [-0.003, 10.465, 11.426], [2.091, 8.691, 13.33], [-2.085, 8.691, 13.33], [2.097, 5.789, 13.538], [-2.079, 5.789, 13.538], [-0.013, 8.747, 13.765], [-0.013, 2.842, 13.765], [0.009, 5.752, 13.759], [0.009, 11.657, 13.759], [2.158, 7.317, 14.928], [-2.018, 7.317, 14.928], [-2.024, 4.233, 14.93], [2.152, 4.233, 14.93], [0.064, 4.303, 15.269], [0.064, 10.208, 15.269], [0.067, 1.395, 15.286], [0.067, 7.3, 15.286], [2.246, 5.784, 16.531], [-1.93, 5.784, 16.531], [-1.962, 2.84, 16.572], [-1.962, 8.745, 16.571], [-0.666, 7.266, 17.341], [-0.666, 1.361, 17.341], [-0.667, 10.217, 17.344], [-0.667, 4.312, 17.344], [1.492, 8.742, 18.468], [-2.683, 5.786, 18.447], [-2.684, 8.742, 18.468], [1.493, 5.786, 18.447], [-0.568, 5.783, 18.864], [-0.565, 8.742, 18.873], [-0.568, 11.689, 18.864], [-0.565, 2.837, 18.873], [-0.595, 10.219, 20.542], [-0.592, 1.361, 20.522], [-0.595, 4.314, 20.542], [-0.592, 7.266, 20.522], [-2.713, 7.259, 20.114], [1.464, 4.314, 20.125], [1.462, 7.259, 20.114], [-2.712, 4.314, 20.125]]}, "structure_relaxed_in_r2scan": {"lattice_angstrom": [[4.176, 5.905, 0.0], [-4.176, 5.905, 0.0], [-3.614, -1.505, 40.904]], "species": ["Mo", "Mo", "Mo", "Mo", "N", "N", "N", "N", "N", "N", "N", "N", "Mo", "Mo", "Mo", "Mo", "Mo", "Mo", "Mo", "Mo", "N", "N", "N", "N", "As", "As", "Ga", "Ga", "Sb", "Sb", "Ga", "Ga", "As", "As", "Ga", "Ga", "Ga", "Ga", "Sb", "Sb", "As", "Ga", "As", "Ga", "Ga", "Sb", "Ga", "Sb", "As", "Ga", "As", "Ga", "Ga", "Sb", "Ga", "Sb", "As", "Ga", "As", "Ga", "Ga", "Sb", "Ga", "Sb", "As", "As", "Ga", "Ga", "Ga", "Ga", "Sb", "Sb", "Ga", "Ga", "As", "As", "N", "N", "N", "N", "Mo", "Mo", "Mo", "Mo", "Mo", "Mo", "Mo", "Mo", "N", "N", "N", "N", "N", "N", "N", "N", "Mo", "Mo", "Mo", "Mo", "Mo", "Mo", "Mo", "Mo", "N", "N", "N", "N", "Mo", "Mo", "Mo", "Mo", "N", "N", "N", "N"], "cartesian_positions_angstrom": [[0.83, 4.379, -19.343], [0.83, 10.284, -19.343], [0.834, 7.337, -19.338], [0.834, 1.431, -19.338], [2.1, 8.812, -18.589], [2.1, 2.906, -18.589], [2.1, 5.85, -18.567], [-2.076, 5.85, -18.567], [0.167, 7.353, -17.316], [0.167, 1.448, -17.316], [0.149, 10.271, -17.29], [0.149, 4.366, -17.29], [-1.916, 4.324, -16.938], [2.259, 4.324, -16.938], [-1.869, 7.326, -16.923], [2.306, 7.326, -16.923], [-0.067, 11.714, -15.811], [-0.067, 5.808, -15.811], [-0.152, 2.891, -15.835], [-0.152, 8.796, -15.835], [-2.158, 5.861, -15.551], [2.018, 5.861, -15.551], [-2.18, 8.755, -15.444], [1.995, 8.755, -15.444], [-0.105, 10.458, -13.498], [-0.105, 4.553, -13.498], [1.971, 9.122, -13.509], [-2.205, 9.122, -13.509], [2.007, 7.379, -11.551], [-2.168, 7.379, -11.551], [-0.081, 5.829, -11.373], [-0.081, 11.734, -11.373], [-0.057, 4.416, -9.361], [-0.057, 10.321, -9.361], [-2.146, 8.94, -9.438], [2.03, 8.94, -9.438], [-0.032, 5.802, -7.292], [-0.033, 11.708, -7.292], [-2.12, 7.39, -7.322], [2.056, 7.39, -7.322], [0.0, 10.334, -5.22], [2.088, 3.055, -5.22], [0.0, 4.429, -5.22], [-2.088, 3.055, -5.22], [0.0, 11.708, -3.132], [-2.088, 7.381, -3.132], [0.0, 5.803, -3.132], [2.088, 7.381, -3.132], [0.0, 10.334, -1.044], [2.088, 3.055, -1.044], [0.0, 4.429, -1.044], [-2.088, 3.055, -1.044], [0.0, 11.708, 1.044], [-2.088, 7.381, 1.044], [0.0, 5.803, 1.044], [2.088, 7.381, 1.044], [0.0, 10.334, 3.132], [2.088, 3.055, 3.132], [0.0, 4.429, 3.132], [-2.088, 3.055, 3.132], [0.0, 11.708, 5.22], [-2.088, 7.381, 5.22], [0.0, 5.803, 5.22], [2.088, 7.381, 5.22], [0.05, 4.403, 7.278], [0.05, 10.308, 7.278], [2.14, 8.923, 7.344], [-2.036, 8.923, 7.344], [0.084, 5.811, 9.294], [0.084, 11.716, 9.294], [2.173, 7.363, 9.462], [-2.003, 7.363, 9.462], [-1.944, 3.193, 11.428], [2.231, 3.193, 11.428], [0.131, 4.53, 11.417], [0.131, 10.436, 11.417], [2.21, 8.727, 13.364], [-1.966, 8.727, 13.364], [2.19, 5.835, 13.471], [-1.986, 5.835, 13.471], [0.182, 8.768, 13.757], [0.182, 2.863, 13.757], [0.099, 5.782, 13.731], [0.099, 11.688, 13.731], [1.901, 7.297, 14.845], [-2.275, 7.297, 14.845], [-2.228, 4.298, 14.856], [1.948, 4.298, 14.856], [-0.117, 4.34, 15.21], [-0.117, 10.245, 15.21], [-0.135, 1.42, 15.238], [-0.135, 7.326, 15.238], [2.109, 5.822, 16.489], [-2.067, 5.822, 16.489], [-2.066, 2.881, 16.509], [-2.066, 8.786, 16.509], [-0.801, 7.309, 17.259], [-0.801, 1.404, 17.259], [-0.796, 10.257, 17.264], [-0.796, 4.352, 17.264], [1.316, 8.782, 18.38], [-2.857, 5.826, 18.371], [-2.86, 8.782, 18.38], [1.319, 5.826, 18.371], [-0.729, 5.825, 18.805], [-0.734, 8.781, 18.809], [-0.729, 11.73, 18.805], [-0.734, 2.875, 18.809], [-0.723, 10.255, 20.455], [-0.719, 1.398, 20.445], [-0.723, 4.35, 20.455], [-0.719, 7.303, 20.445], [-2.848, 7.301, 20.016], [1.328, 4.351, 20.021], [1.328, 7.301, 20.016], [-2.848, 4.351, 20.021]]}}, {"contact_face": "(110)", "contact_strains_percent": [-3.4, -3.4], "area_angstrom2": 74.0, "formula": "As18Ga39Mo48N48Sb21", "electron_barrier_eV": -0.04, "hole_barrier_eV": 0.45, "interface_energy_J_per_m2": -0.27, "rough_electron_barriers_at_the_semiconductors_upper_and_lower_faces_from_the_field_in_its_middle_eV": [-0.09, 0.02], "k_mesh": [4, 4, 1], "largest_force_eV_per_angstrom": 0.083, "relaxation_settled": true, "thickest_mixed_layer_angstrom": 0.0, "contact_atoms": 96, "contact_atoms_over_3.6_angstrom_from_the_semiconductors": 70, "structure_from_the_learned_potential": {"lattice_angstrom": [[4.176, 5.905, 0.0], [-8.351, 5.905, 0.0], [1.9, -4.687, 41.165]], "species": ["Mo", "Mo", "Mo", "Mo", "Mo", "Mo", "N", "N", "N", "N", "N", "N", "N", "N", "N", "N", "N", "N", "Mo", "Mo", "Mo", "Mo", "Mo", "Mo", "Mo", "Mo", "Mo", "N", "Mo", "Mo", "Mo", "N", "N", "N", "N", "N", "Ga", "Ga", "Ga", "Sb", "Sb", "Sb", "As", "Ga", "As", "Ga", "As", "Ga", "Ga", "Ga", "Ga", "Sb", "Sb", "Sb", "As", "Ga", "As", "Ga", "As", "Ga", "Ga", "Sb", "Ga", "Sb", "Ga", "Sb", "As", "Ga", "As", "Ga", "As", "Ga", "Ga", "Sb", "Ga", "Sb", "Ga", "Sb", "As", "Ga", "As", "Ga", "As", "Ga", "Ga", "Sb", "Ga", "Sb", "Ga", "Sb", "As", "As", "As", "Ga", "Ga", "Ga", "Ga", "Ga", "Ga", "Sb", "Sb", "Sb", "As", "Ga", "Ga", "As", "As", "Ga", "Sb", "Sb", "Ga", "Sb", "Ga", "Ga", "N", "N", "N", "N", "N", "Mo", "Mo", "Mo", "N", "Mo", "Mo", "Mo", "Mo", "Mo", "Mo", "Mo", "Mo", "Mo", "N", "N", "N", "N", "N", "N", "N", "N", "N", "N", "N", "N", "Mo", "Mo", "Mo", "Mo", "Mo", "Mo", "Mo", "Mo", "Mo", "Mo", "Mo", "Mo", "N", "N", "N", "N", "N", "N", "Mo", "Mo", "Mo", "Mo", "Mo", "Mo", "N", "N", "N", "N", "N", "N"], "cartesian_positions_angstrom": [[1.799, 4.816, -17.468], [-0.982, 3.833, -17.474], [-3.75, 11.709, -17.453], [0.413, 8.76, -17.458], [-5.148, 6.782, -17.448], [-2.37, 7.773, -17.443], [-0.036, 5.556, -16.707], [-6.972, 7.523, -16.69], [-1.422, 9.478, -16.667], [2.784, 6.502, -16.66], [-2.786, 4.556, -16.662], [-4.186, 8.478, -16.651], [2.013, 4.116, -15.433], [-0.734, 3.142, -15.45], [0.659, 8.082, -15.41], [-3.492, 11.042, -15.371], [-4.93, 6.1, -15.346], [-2.105, 7.116, -15.339], [1.269, 6.087, -15.094], [0.064, 1.21, -15.052], [-1.371, 5.132, -15.045], [-5.642, 8.057, -15.057], [-4.243, 4.133, -15.068], [-2.829, 9.085, -15.028], [0.64, 3.748, -13.934], [-2.156, 2.762, -13.929], [-4.934, 10.587, -13.868], [2.717, 6.641, -13.788], [-0.804, 7.715, -13.84], [-3.532, 6.642, -13.807], [-6.31, 5.672, -13.756], [-2.825, 4.667, -13.614], [-4.266, 8.596, -13.558], [-1.456, 9.628, -13.562], [-7.0, 7.672, -13.478], [-0.032, 5.682, -13.45], [-5.992, 8.852, -12.03], [-4.685, 5.815, -11.502], [0.1, 5.819, -11.432], [-4.001, 11.599, -11.434], [2.103, 7.606, -11.396], [-2.138, 7.228, -11.403], [-4.264, 4.486, -9.428], [-6.235, 8.779, -9.558], [0.1, 4.386, -9.375], [-2.092, 8.928, -9.392], [-4.197, 10.222, -9.211], [-2.076, 3.226, -9.31], [-4.185, 5.803, -7.298], [0.035, 5.791, -7.307], [-4.185, 11.751, -7.252], [-6.258, 7.375, -7.35], [2.076, 7.423, -7.316], [-2.069, 7.349, -7.303], [-4.176, 4.429, -5.22], [-2.088, 8.96, -5.22], [-4.176, 10.334, -5.22], [2.088, 3.055, -5.22], [0.0, 4.429, -5.22], [-2.088, 3.055, -5.22], [-4.176, 5.803, -3.132], [-2.088, 7.381, -3.132], [-4.176, 11.708, -3.132], [-6.264, 7.381, -3.132], [0.0, 5.803, -3.132], [2.088, 7.381, -3.132], [-4.176, 4.429, -1.044], [-2.088, 8.96, -1.044], [-4.176, 10.334, -1.044], [2.088, 3.055, -1.044], [0.0, 4.429, -1.044], [-2.088, 3.055, -1.044], [-4.176, 5.803, 1.044], [-2.088, 7.381, 1.044], [-4.176, 11.708, 1.044], [-6.264, 7.381, 1.044], [0.0, 5.803, 1.044], [2.088, 7.381, 1.044], [-4.176, 4.429, 3.132], [-2.088, 8.96, 3.132], [-4.176, 10.334, 3.132], [2.088, 3.055, 3.132], [-0.0, 4.429, 3.132], [-2.088, 3.055, 3.132], [-4.176, 5.803, 5.22], [-2.088, 7.381, 5.22], [-4.176, 11.708, 5.22], [-6.264, 7.381, 5.22], [-0.0, 5.803, 5.22], [2.088, 7.381, 5.22], [-0.002, 4.393, 7.256], [-4.173, 4.447, 7.324], [-4.179, 10.328, 7.335], [-2.1, 3.063, 7.285], [-6.257, 8.936, 7.308], [-2.085, 8.97, 7.332], [-0.092, 5.794, 9.263], [-4.186, 11.745, 9.387], [-4.119, 5.824, 9.417], [2.03, 7.352, 9.337], [-6.249, 7.387, 9.427], [-2.068, 7.458, 9.502], [-0.162, 4.558, 11.388], [1.806, 3.206, 11.374], [-1.991, 2.957, 11.47], [-4.094, 4.362, 11.507], [-4.706, 10.705, 11.716], [-1.238, 8.069, 11.982], [-3.584, 8.761, 13.21], [2.732, 6.933, 13.267], [-0.264, 6.195, 13.332], [-6.608, 7.42, 13.378], [-2.839, 5.069, 13.543], [-5.608, 4.86, 13.647], [-0.626, 3.508, 15.498], [-2.02, 7.459, 15.545], [-3.414, 11.389, 15.567], [2.16, 4.484, 15.53], [0.75, 8.447, 15.557], [-1.328, 5.465, 15.7], [0.074, 1.547, 15.725], [1.445, 6.455, 15.699], [-4.772, 6.481, 15.642], [-2.7, 9.428, 15.777], [-5.497, 8.43, 15.787], [-4.088, 4.484, 15.817], [0.714, 4.101, 16.971], [-2.023, 3.116, 16.988], [-4.839, 10.997, 16.984], [-0.685, 8.04, 17.013], [-6.25, 6.064, 17.03], [-3.405, 7.09, 17.03], [0.029, 6.055, 17.265], [2.801, 7.035, 17.282], [-6.902, 8.048, 17.299], [-2.719, 5.084, 17.315], [-4.111, 9.044, 17.336], [-5.526, 4.106, 17.358], [2.093, 4.672, 18.593], [-0.673, 3.678, 18.604], [-3.462, 2.709, 18.612], [-4.855, 6.656, 18.624], [-7.652, 5.663, 18.618], [-2.062, 7.621, 18.639], [0.277, 5.396, 19.376], [3.05, 6.377, 19.381], [-2.493, 4.414, 19.384], [-6.679, 7.367, 19.399], [-1.104, 9.338, 19.404], [-3.89, 8.356, 19.408], [-0.44, 3.012, 20.512], [-4.613, 5.965, 20.519], [0.958, 7.931, 20.512], [2.336, 3.996, 20.507], [-3.232, 10.885, 20.517], [-1.826, 6.945, 20.528], [-3.919, 4.026, 20.921], [0.226, 1.068, 20.916], [-2.54, 8.946, 20.933], [-1.146, 5.005, 20.916], [1.627, 5.986, 20.912], [-5.327, 7.963, 20.926], [3.031, 6.457, 22.592], [-1.133, 9.41, 22.577], [0.247, 5.469, 22.588], [-6.716, 7.446, 22.57], [-3.922, 8.426, 22.597], [-2.528, 4.484, 22.598], [-0.422, 7.409, 22.179], [-4.618, 10.364, 22.173], [-3.21, 6.427, 22.185], [-1.827, 2.49, 22.187], [0.951, 3.475, 22.177], [-6.0, 5.442, 22.164]]}, "structure_relaxed_in_r2scan": {"lattice_angstrom": [[4.176, 5.905, 0.0], [-8.351, 5.905, 0.0], [1.989, -4.975, 41.112]], "species": ["Mo", "Mo", "Mo", "Mo", "Mo", "Mo", "N", "N", "N", "N", "N", "N", "N", "N", "N", "N", "N", "N", "Mo", "Mo", "Mo", "Mo", "Mo", "Mo", "Mo", "Mo", "Mo", "N", "Mo", "Mo", "Mo", "N", "N", "N", "N", "N", "Ga", "Ga", "Ga", "Sb", "Sb", "Sb", "As", "Ga", "As", "Ga", "As", "Ga", "Ga", "Ga", "Ga", "Sb", "Sb", "Sb", "As", "Ga", "As", "Ga", "As", "Ga", "Ga", "Sb", "Ga", "Sb", "Ga", "Sb", "As", "Ga", "As", "Ga", "As", "Ga", "Ga", "Sb", "Ga", "Sb", "Ga", "Sb", "As", "Ga", "As", "Ga", "As", "Ga", "Ga", "Sb", "Ga", "Sb", "Ga", "Sb", "As", "As", "As", "Ga", "Ga", "Ga", "Ga", "Ga", "Ga", "Sb", "Sb", "Sb", "As", "Ga", "Ga", "As", "As", "Ga", "Sb", "Sb", "Ga", "Sb", "Ga", "Ga", "N", "N", "N", "N", "N", "Mo", "Mo", "Mo", "N", "Mo", "Mo", "Mo", "Mo", "Mo", "Mo", "Mo", "Mo", "Mo", "N", "N", "N", "N", "N", "N", "N", "N", "N", "N", "N", "N", "Mo", "Mo", "Mo", "Mo", "Mo", "Mo", "Mo", "Mo", "Mo", "Mo", "Mo", "Mo", "N", "N", "N", "N", "N", "N", "Mo", "Mo", "Mo", "Mo", "Mo", "Mo", "N", "N", "N", "N", "N", "N"], "cartesian_positions_angstrom": [[1.725, 4.99, -17.428], [-1.054, 3.998, -17.441], [-3.823, 11.872, -17.401], [0.332, 8.924, -17.416], [-5.23, 6.94, -17.395], [-2.444, 7.937, -17.382], [-0.106, 5.696, -16.684], [-7.053, 7.669, -16.671], [-1.502, 9.622, -16.648], [2.705, 6.658, -16.656], [-2.852, 4.678, -16.644], [-4.243, 8.616, -16.626], [1.92, 4.345, -15.419], [-0.81, 3.319, -15.468], [0.573, 8.232, -15.418], [-3.555, 11.256, -15.357], [-4.999, 6.284, -15.322], [-2.191, 7.28, -15.318], [1.152, 6.285, -15.048], [-0.013, 1.486, -15.014], [-1.413, 5.313, -15.037], [-5.767, 8.326, -15.071], [-4.399, 4.293, -15.05], [-2.872, 9.312, -14.966], [0.643, 3.727, -13.884], [-2.219, 2.862, -13.924], [-4.909, 10.549, -13.896], [2.696, 6.706, -13.855], [-0.814, 7.654, -13.785], [-3.515, 6.553, -13.817], [-6.298, 5.591, -13.749], [-2.87, 4.695, -13.572], [-4.31, 8.549, -13.562], [-1.435, 9.581, -13.469], [-6.964, 7.663, -13.494], [-0.075, 5.691, -13.42], [-5.907, 8.806, -12.085], [-4.696, 5.732, -11.48], [0.084, 5.776, -11.4], [-3.998, 11.622, -11.466], [1.995, 7.626, -11.456], [-2.158, 7.156, -11.345], [-4.257, 4.459, -9.378], [-6.162, 8.757, -9.608], [0.13, 4.334, -9.367], [-2.09, 8.907, -9.384], [-4.163, 10.225, -9.213], [-2.072, 3.187, -9.341], [-4.191, 5.806, -7.281], [0.053, 5.768, -7.32], [-4.159, 11.746, -7.26], [-6.244, 7.394, -7.356], [2.094, 7.417, -7.319], [-2.058, 7.329, -7.3], [-4.176, 4.429, -5.22], [-2.088, 8.96, -5.22], [-4.176, 10.334, -5.22], [2.088, 3.055, -5.22], [0.0, 4.429, -5.22], [-2.088, 3.055, -5.22], [-4.176, 5.803, -3.132], [-2.088, 7.381, -3.132], [-4.176, 11.708, -3.132], [-6.264, 7.381, -3.132], [0.0, 5.803, -3.132], [2.088, 7.381, -3.132], [-4.176, 4.429, -1.044], [-2.088, 8.96, -1.044], [-4.176, 10.334, -1.044], [2.088, 3.055, -1.044], [0.0, 4.429, -1.044], [-2.088, 3.055, -1.044], [-4.176, 5.803, 1.044], [-2.088, 7.381, 1.044], [-4.176, 11.708, 1.044], [-6.264, 7.381, 1.044], [0.0, 5.803, 1.044], [2.088, 7.381, 1.044], [-4.176, 4.429, 3.132], [-2.088, 8.96, 3.132], [-4.176, 10.334, 3.132], [2.088, 3.055, 3.132], [0.0, 4.429, 3.132], [-2.088, 3.055, 3.132], [-4.176, 5.803, 5.22], [-2.088, 7.381, 5.22], [-4.176, 11.708, 5.22], [-6.264, 7.381, 5.22], [0.0, 5.803, 5.22], [2.088, 7.381, 5.22], [0.005, 4.402, 7.245], [-4.176, 4.464, 7.311], [-4.175, 10.344, 7.332], [-2.1, 3.082, 7.271], [-6.25, 8.936, 7.317], [-2.088, 8.979, 7.333], [-0.101, 5.843, 9.226], [-4.188, 11.764, 9.402], [-4.096, 5.839, 9.41], [2.038, 7.376, 9.314], [-6.234, 7.411, 9.454], [-2.081, 7.512, 9.508], [-0.172, 4.631, 11.351], [1.807, 3.301, 11.365], [-1.984, 3.013, 11.407], [-4.063, 4.412, 11.498], [-4.715, 10.812, 11.747], [-1.221, 8.171, 11.984], [-3.575, 8.9, 13.284], [2.686, 7.041, 13.286], [-0.326, 6.237, 13.352], [-6.66, 7.614, 13.451], [-2.928, 5.158, 13.595], [-5.702, 5.101, 13.816], [-0.714, 3.658, 15.448], [-2.094, 7.608, 15.485], [-3.473, 11.542, 15.536], [2.091, 4.64, 15.571], [0.717, 8.519, 15.586], [-1.382, 5.636, 15.722], [-0.016, 1.707, 15.744], [1.393, 6.59, 15.764], [-4.858, 6.561, 15.761], [-2.794, 9.589, 15.813], [-5.598, 8.614, 15.852], [-4.137, 4.552, 15.882], [0.672, 3.937, 16.956], [-1.937, 3.034, 16.982], [-4.739, 10.852, 16.99], [-0.727, 7.882, 17.0], [-6.278, 5.873, 17.046], [-3.289, 6.925, 17.009], [0.041, 5.966, 17.313], [2.822, 6.95, 17.314], [-6.913, 7.93, 17.336], [-2.697, 4.993, 17.38], [-4.1, 8.902, 17.363], [-5.532, 3.98, 17.402], [2.083, 4.622, 18.604], [-0.671, 3.606, 18.627], [-3.47, 2.667, 18.618], [-4.859, 6.59, 18.635], [-7.662, 5.579, 18.634], [-2.06, 7.532, 18.644], [0.281, 5.302, 19.363], [3.058, 6.294, 19.365], [-2.488, 4.317, 19.382], [-6.687, 7.273, 19.38], [-1.107, 9.23, 19.389], [-3.883, 8.254, 19.383], [-0.42, 2.882, 20.514], [-4.597, 5.833, 20.502], [0.973, 7.804, 20.496], [2.357, 3.868, 20.487], [-3.211, 10.755, 20.513], [-1.808, 6.81, 20.525], [-3.905, 3.904, 20.933], [0.249, 0.948, 20.926], [-2.524, 8.82, 20.938], [-1.127, 4.884, 20.935], [1.65, 5.872, 20.918], [-5.31, 7.843, 20.919], [3.027, 6.374, 22.587], [-1.14, 9.324, 22.562], [0.241, 5.384, 22.576], [-6.716, 7.367, 22.557], [-3.924, 8.34, 22.578], [-2.531, 4.396, 22.595], [-0.424, 7.321, 22.162], [-4.617, 10.27, 22.146], [-3.209, 6.333, 22.162], [-1.829, 2.398, 22.172], [0.953, 3.384, 22.153], [-6.0, 5.354, 22.136]]}}], "notes_on_the_results": {"notes": ["at this strain the contact's ideal crystal is unstable, and distorts in the cell as it does in the bulk; the interface energy is rough, since a thin film needn't distort just as that bulk does, and each 0.03 eV an atom between them is worth about 0.3 J/m², or 31% of a typical 1 J/m²", "at electron barriers under 0.19 eV the Fermi level is inside r²SCAN's own conduction band, whose electrons may hold the barrier up", "a negative interface energy may mean that the two crystals gain by reacting, or may come from where a free chemical potential was put in its range. The barrier is that of the arrangements found, and another search could give a different one", "the learned potential has this contact's own cell up to 44% from r²SCAN's, so its choice of cells is less sure"]}, "run_times": ["structure search with the learned potential PET-MAD, 4 runs (116 to 236 atoms): 479 to 1,220 s each on 16 vCPUs (AMD EPYC).", "r²SCAN relaxation of a contact's cell in our DFT code (116 atoms): 205 s on 16 vCPUs (AMD EPYC).", "r²SCAN single point of a contact's cell in our DFT code (116 atoms): 51 s on 16 vCPUs (AMD EPYC).", "r²SCAN single point of the bulk semiconductor in our DFT code (4 atoms): 8 s on 16 vCPUs (Intel Xeon).", "r²SCAN single points of the bulk references in our DFT code, 2 runs (2 to 4 atoms): 3 to 8 s each on 8 vCPUs (AMD EPYC).", "r²SCAN single points of the bulk references in our DFT code, 5 runs (1 to 4 atoms): 4 to 7 s each on 16 vCPUs (AMD EPYC).", "r²SCAN relaxation of a contact's cell in our DFT code (174 atoms): 927 s on 32 vCPUs (Intel Xeon).", "r²SCAN single point of a contact's cell in our DFT code (174 atoms): 408 s on 32 vCPUs (Intel Xeon).", "relaxation of the strained bulk contact with the learned potential PET-MAD, 2 runs (2 atoms): 14 to 21 s each on 4 vCPUs (AMD EPYC, Intel Xeon).", "relaxations of a shaken bulk supercell with the learned potential PET-MAD, 2 runs (48 to 72 atoms): 52 to 98 s each on 16 vCPUs (AMD EPYC, Intel Xeon).", "r²SCAN relaxation of a bulk supercell of the contact in our DFT code, 2 runs (48 to 72 atoms): 53 to 81 s each on 16 vCPUs (AMD EPYC).", "r²SCAN single point of a bulk supercell of the contact in our DFT code, 4 runs (48 to 72 atoms): 78 to 189 s each on 16 vCPUs (AMD EPYC, Intel Xeon)."]}